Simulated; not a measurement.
{"formula": "TlSbTeSe", "space_group": "R3m", "property": "lattice thermal conductivity", "of": {"temperature_K": 300}, "method": {"name": "the phonons' Boltzmann equation with three-phonon, four-phonon and isotope scattering, and wave-like tunnelling between branches, on forces from r²SCAN+rVV10", "program": "The DFT code, phono3py 4.13 and FourPhonon 1.3, with our own scripts for the force constants", "known_error": "In our tests near 300 K, some in PBEsol, crystals that were too anharmonic for this method or had imaginary modes came out at 0.3 to 4 times the measured value."}, "notes": ["Te and Se are ordered here on sites with like surroundings, over which a real sample may mix them at random. The conductivity is the ordered model's. Scattering by disorder is left out, so the disordered alloy's may be several times lower, above all where it mixes unlike masses.", "Wavevectors q are in the reciprocal axes of the conventional cell.", "The vibrations are calculated without spin–orbit coupling, which can shift them with such heavy atoms.", "The remaining notes are on the crystal's structure and ground state.", "Without spin–orbit coupling, a narrow gap in r²SCAN+rVV10 of a compound of Sb, Te, Hg or Tl can be too wide as well as too narrow.", "With spin–orbit coupling a gap in r²SCAN+rVV10 is usually too narrow, so it needn't be nearer the real one than the gap without."], "caution": "Some of these results are doubtful; see the notes after them.", "structure": {"cell": {"a": 4.296, "c": 23.159}, "sites": [["Tl", "3a", 0, 0, 0], ["Sb", "3a", 0, 0, 0.4853], ["Te", "3a", 0, 0, 0.2274], ["Se", "3a", 0, 0, 0.75]], "relaxed_in": "r²SCAN+rVV10", "starting_structure": "a calculated one from the Open Quantum Materials Database"}, "values": {"conductivity_W_per_m_K": null}, "ground_state": {"method": "r²SCAN+rVV10", "program": "dft", "energy_above_hull_meV_per_atom": 5, "magnetic_order": "none"}, "notes_on_the_results": {"notes": ["The conductivity isn't settled, since at 300 K the calculated widths of its phonons are on average 9.5% of their frequencies, and we trust this perturbation theory only up to 8%. The fitted force constants give no imaginary phonon.", "The solution itself came to 0.83 W/(m K), as a mean over directions. That and the figures below may be far off, and count as no values. In our tests, crystals that were too anharmonic mostly came out at 0.4 to 0.9 times their measured conductivities, but CuI at 4 times. The force constants were fitted to the forces in 150 randomly displaced supercells, without the long-range forces of Born charges, for which the crystal's gap in r²SCAN+rVV10 is too narrow.", "By direction, the solution came to 0.94 W/(m K) in the plane of a and b, and 0.59 along c.", "The heat capacity is 1.32 MJ/(m³ K). In displacements as large as classical thermal motion's, the cubic forces are 24% of the harmonic ones. The strongest bonds set that figure, which says little of a loosely held atom. Over all the modes, most of which carry little heat, the phonons' widths are on average 9.5% of their frequencies. Four-phonon collisions make 15% of the scattering of those that carry the heat.", "Half of the heat is carried by phonons below 27 cm⁻¹, and nine tenths below 101, in a spectrum that reaches 172. Half is carried by free paths of over 7.1 nm, in modes that hold 2.4% of the heat capacity. Half is carried by phonons that are faster than 1.5 km/s, and half by those that live longer than 5.1 ps. These medians follow whichever modes still carry the heat, so more scattering can raise them.", "By frequency, in steps of 20 cm⁻¹ from zero, the shares of the heat are 31, 38, 6, 7, 7, 3 and 4%, with 3% above 140. By branch, counted from the lowest at each wavevector, the first 6 carry 34, 22, 14, 2, 5 and 4%, and the other 6 together 19%.", "These are the 8 modes with the largest shares of the heat on this mesh of 3,969 wavevectors, each with its number of equivalent wavevectors, its frequency, speed and lifetime, and their joint share: branch 3 at q = (1/21, 0, 0), ×6, 14 cm⁻¹, 3.3 km/s, 20 ps, 3.0%; branch 1 at q = (1/21, 0, 0), ×6, 8 cm⁻¹, 2.0 km/s, 40 ps, 2.3%; branch 1 at q = (0, 1/21, 1/3), ×6, 9 cm⁻¹, 1.8 km/s, 46 ps, 1.9%; branch 2 at q = (1/21, 0, 0), ×6, 8 cm⁻¹, 2.1 km/s, 30 ps, 1.9%; branch 2 at q = (1/21, 0, 1/3), ×6, 9 cm⁻¹, 1.4 km/s, 70 ps, 1.8%; branch 2 at q = (1/21, 1/21, 1/3), ×12, 15 cm⁻¹, 2.1 km/s, 17 ps, 1.6%; branch 3 at q = (0, 0, 1/3), ×2, 12 cm⁻¹, 2.5 km/s, 42 ps, 1.5%; branch 1 at q = (1/21, 1/21, 1/3), ×12, 13 cm⁻¹, 1.8 km/s, 19 ps, 1.2%. The modes nearest Γ also stand for the longer waves that the mesh misses, so their shares, and those of the lowest frequencies, depend on the mesh. The four-phonon rates are sampled at random, so the lifetime and share of a mode that is scattered mostly that way can be far off.", "It would be 15% higher without four-phonon scattering, the same with one isotope of each element, and 1% lower by relaxation times, which treat every collision as resisting the flow. Tunnelling between modes gives 24% of it, or 0.20 W/(m K), which is left out of the shares of the heat above. Our own correction for the longest sound waves, which phono3py's mesh samples poorly, gives 6% of the conductivity. In grains of 100 nm, whose walls scatter every phonon, it is 0.74 W/(m K), or 89% as much. That includes 0.20 W/(m K) of tunnelling, which was calculated again with the walls' scattering added to the modes' widths. Of the heat in those grains, tunnelling aside, half is carried below 29 cm⁻¹ and nine tenths below 107, and the lowest three branches carry 66%. With tunnelling, the conductivity within such a grain is 0.86 W/(m K) along a, 0.86 along b and 0.50 along c. Tunnelling isn't calculated again for the mean values without four-phonon scattering and with one isotope of each element, but is held at 0.20 W/(m K).", "By the fitted force constants, the lowest optical mode at Γ is 46 cm⁻¹, moving the atoms mostly perpendicular to c, with 49% of its kinetic energy on Tl and 45% on Sb; and the lowest mode of the waves that double the cell, at q = (0, 0, 3/2), is 28 cm⁻¹, moving the atoms mostly perpendicular to c, with 50% of its kinetic energy on Sb, 22% on Te, 18% on Tl and 10% on Se. Under 40 cm⁻¹ the fit can be off by tens of cm⁻¹, and can hide a weak instability. A mode can be low because its atoms are heavy, so these shares needn't show which atom is held most loosely.", "At 300 K its phonons are strongly damped. Heat then also shifts their frequencies, which is left out, and can change the value by a third or more.", "A separate calculation of its harmonic spectrum, by frozen waves, found no imaginary mode at its own wavevectors."]}, "run_times": {"this_property": ["Drawing of randomly displaced supercells: 1 s on 4 vCPUs (Intel Xeon).", "r²SCAN+rVV10 single point, 154 runs: from 7 s (16 atoms, 36 k-points) to 76 s (24 atoms, 3×3×3 k-mesh) on 16 vCPUs, summing to 63 min.", "phono3py and FourPhonon, phonon Boltzmann transport with three-phonon scattering and randomly sampled four-phonon processes, after a fit of force constants to given forces (4 atoms, 3,969 three-phonon q-points): 3.7 min on 16 vCPUs (AMD EPYC).", "Together these used 18 vCPU-hours."]}}